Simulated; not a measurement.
{"formula": "Ce15B8N25", "space_group": "R-3c", "property": "formation and cohesive energy", "units": {"formation energy": "eV per atom", "cohesive energy": "eV per atom"}, "notes": ["These energies are for 0 K, without zero-point motion, and without spin–orbit coupling unless their method names it.", "The starting structure is a measured one from the Crystallography Open Database, with 96 atoms in the primitive cell.", "Each ground state has the lowest of a few collinear magnetic orders, which needn't be the real crystal's.", "A method without structure_from relaxed the crystal itself. Its time sums all of its runs on this crystal, with any search of magnetic orders. A method with structure_from starts from that ground state, whose runs its time leaves out, and so does one with relaxed_again_from, which then relaxes the crystal by its own method. Runs on elements and free atoms, which many crystals share, are mostly left out too. Machines differ, so like runs' times can differ severalfold. K-points are counted before symmetry."], "calculated": {"the local density approximation": [{"method": "LDA", "program": "our DFT code", "notes": ["Its PAW files were made for PBE, and in tests two programs' LDA formation energies typically differed by 0.01 eV per atom, and by 0.02 in oxides."], "values": {"formation energy": -1.657}, "magnetic_order": "none", "vCPU_hours": 9.7, "longest_run": "Our DFT code, LDA relaxation (96 atoms, 50 k-points, 7 steps): 11 min on 16 vCPUs (Intel Xeon)"}], "GGAs": [{"method": "BLYP", "program": "our DFT code", "values": {"formation energy": -1.385}, "magnetic_order": "ferromagnetic, undecided", "vCPU_hours": 3653, "longest_run": "Our DFT code, BLYP relaxation (96 atoms, 32 k-points, spin-polarised, 10 steps): 15 h on 32 vCPUs (AMD EPYC)"}, {"method": "PBE", "program": "our DFT code", "values": {"formation energy": -1.379}, "magnetic_order": "ferromagnetic, undecided", "vCPU_hours": 178, "longest_run": "Our DFT code, PBE single point (96 atoms, 32 k-points, spin-polarised, light settings): 65 min on 32 vCPUs (AMD EPYC)"}, {"method": "PBEsol", "program": "our DFT code", "values": {"formation energy": -1.488}, "magnetic_order": "none", "vCPU_hours": 20, "longest_run": "Our DFT code, PBEsol relaxation (96 atoms, 50 k-points, spin-polarised, 7 steps): 31 min on 16 vCPUs (AMD EPYC)"}, {"method": "PBEsol", "program": "VASP 6.6.1", "values": {"formation energy": -1.498}, "magnetic_order": "none"}, {"method": "revPBE", "program": "our DFT code", "values": {"formation energy": -1.255}, "magnetic_order": "ferromagnetic, undecided", "vCPU_hours": 95, "longest_run": "Our DFT code, revPBE relaxation (96 atoms, 50 k-points, spin-polarised, 7 steps): 1.8 h on 16 vCPUs (Intel Xeon)"}, {"method": "RPBE", "program": "our DFT code", "values": {"formation energy": -1.24}, "magnetic_order": "ferromagnetic, undecided", "vCPU_hours": 2269, "longest_run": "Our DFT code, RPBE relaxation (96 atoms, 50 k-points, spin-polarised, 7 steps): 15 h on 16 vCPUs (Intel Xeon)"}], "GGAs with dispersion forces": [{"method": "PBE+D3", "program": "our DFT code", "values": {"formation energy": -1.464}, "magnetic_order": "ferromagnetic, undecided", "vCPU_hours": 46, "longest_run": "Our DFT code, PBE+D3 relaxation (96 atoms, 50 k-points, spin-polarised, 8 steps): 82 min on 16 vCPUs (Intel Xeon)"}, {"method": "revPBE+D3", "program": "our DFT code", "values": {"formation energy": -1.426}, "magnetic_order": "ferromagnetic, undecided", "vCPU_hours": 40, "longest_run": "Our DFT code, revPBE+D3 relaxation (96 atoms, 50 k-points, spin-polarised, 8 steps): 43 min on 16 vCPUs (Intel Xeon)"}], "meta-GGAs": [{"method": "r²SCAN", "program": "our DFT code", "values": {"formation energy": -1.607, "cohesive energy": 6.37}, "magnetic_order": "ferromagnetic, undecided", "vCPU_hours": 4516, "longest_run": "Our DFT code, r²SCAN relaxation (96 atoms, 50 k-points, spin-polarised, 12 steps): 8.9 h on 32 vCPUs (AMD EPYC)"}, {"method": "r²SCAN+D3", "program": "our DFT code", "values": {"formation energy": -1.645}, "magnetic_order": "ferromagnetic, undecided", "vCPU_hours": 4198, "longest_run": "Our DFT code, r²SCAN+D3 relaxation (96 atoms, 50 k-points, spin-polarised, 9 steps): 12 h on 32 vCPUs (Intel Xeon)"}, {"method": "r²SCAN+D4", "program": "our DFT code", "values": {"formation energy": -1.664}, "magnetic_order": "ferromagnetic, undecided", "vCPU_hours": 4114, "longest_run": "Our DFT code, r²SCAN+D4 single point (96 atoms, 108 k-points, spin-polarised): 5.6 h on 32 vCPUs (Intel Xeon)"}, {"method": "r²SCAN+rVV10", "program": "our DFT code", "values": {"formation energy": -1.66, "cohesive energy": 6.57}, "magnetic_order": "ferrimagnetic, undecided", "vCPU_hours": 4280, "longest_run": "Our DFT code, r²SCAN+rVV10 relaxation (96 atoms, 50 k-points, spin-polarised, 11 steps): 11 h on 32 vCPUs (AMD EPYC)"}], "hybrid functionals": [{"method": "B3LYP", "program": "Our DFT code and perhaps", "notes": ["Elemental Ce has several states of the f electrons in B3LYP, and we haven't checked that the lowest is found. So a formation energy is less sure than usual."], "values": {"formation energy": -1.431}, "magnetic_order": "ferromagnetic", "vCPU_hours": 20432, "longest_run": "Our DFT code, B3LYP single point, unfinished (96 atoms, 4 k-points, spin-polarised): 10 h on 32 vCPUs (Intel Xeon)", "notes_on_the_results": {"notes": ["Its formation energy is from double hcp Ce (space group P6_3/mmc, ferromagnetic in the lowest state that our search found in B3LYP; B3LYP puts this form 18 meV per atom lower than fcc Ce), α-rhombohedral B (space group R-3m) and N₂ molecules."]}}, {"method": "HSE06", "program": "Our DFT code and perhaps", "notes": ["Elemental Ce has several states of the f electrons in HSE06, and we haven't checked that the lowest is found. So a formation energy is less sure than usual."], "values": {"formation energy": -1.42}, "magnetic_order": "ferromagnetic", "vCPU_hours": 20737, "longest_run": "Our DFT code, HSE06 single point, unfinished (96 atoms, 4 k-points, spin-polarised): 10 h on 32 vCPUs (AMD EPYC)", "notes_on_the_results": {"notes": ["Its formation energy is from distorted fcc Ce (space group I4/mmm, ferromagnetic in the lowest state that our search found in HSE06), α-rhombohedral B (space group R-3m) and N₂ molecules."]}}, {"method": "HSE06+D3", "program": "Our DFT code and perhaps", "notes": ["Elemental Ce has several states of the f electrons in HSE06+D3, and we haven't checked that the lowest is found. So a formation energy is less sure than usual."], "values": {"formation energy": -1.564}, "magnetic_order": "ferromagnetic, undecided", "vCPU_hours": 15479, "longest_run": "Our DFT code, r²SCAN+rVV10 relaxation (96 atoms, 50 k-points, spin-polarised, 11 steps): 11 h on 32 vCPUs (AMD EPYC)", "notes_on_the_results": {"notes": ["Its formation energy is from distorted fcc Ce (space group I4/mmm, ferromagnetic in the lowest state that our search found in HSE06+D3), α-rhombohedral B (space group R-3m) and N₂ molecules."]}}, {"method": "HSEsol", "program": "Our DFT code and perhaps", "notes": ["Elemental Ce has several states of the f electrons in HSEsol, and we haven't checked that the lowest is found. So a formation energy is less sure than usual."], "values": {"formation energy": -1.541}, "magnetic_order": "ferromagnetic", "vCPU_hours": 20573, "longest_run": "Our DFT code, HSEsol single point, unfinished (96 atoms, 4 k-points, spin-polarised): 10 h on 32 vCPUs (AMD EPYC)", "notes_on_the_results": {"notes": ["Its formation energy is from fcc Ce (space group Fm-3m, ferromagnetic in the lowest state that our search found in HSEsol), α-rhombohedral B (space group R-3m) and N₂ molecules."]}}, {"method": "PBE0", "program": "Our DFT code and perhaps", "notes": ["Elemental Ce has several states of the f electrons in PBE0, and we haven't checked that the lowest is found. So a formation energy is less sure than usual."], "values": {"formation energy": -1.429}, "magnetic_order": "ferromagnetic", "vCPU_hours": 20016, "longest_run": "Our DFT code, PBE0 single point, unfinished (96 atoms, 4 k-points, spin-polarised): 10 h on 32 vCPUs (Intel Xeon)", "notes_on_the_results": {"notes": ["Its formation energy is from double hcp Ce (space group P6_3/mmc, ferromagnetic in the lowest state that our search found in PBE0; PBE0 puts this form 16 meV per atom lower than fcc Ce), α-rhombohedral B (space group R-3m) and N₂ molecules."]}}, {"method": "r²SCANh", "program": "our DFT code", "notes": ["Elemental Ce has several states of the f electrons in r²SCANh, and we haven't checked that the lowest is found. So a formation energy is less sure than usual."], "values": {"formation energy": -1.619}, "magnetic_order": "ferromagnetic", "vCPU_hours": 19151, "longest_run": "Our DFT code, r²SCAN relaxation (96 atoms, 50 k-points, spin-polarised, 12 steps): 8.9 h on 32 vCPUs (AMD EPYC)", "notes_on_the_results": {"notes": ["Its formation energy is from double hcp Ce (space group P6_3/mmc, ferrimagnetic in the lowest state that our search found in r²SCANh; r²SCANh puts this form 228 meV per atom lower than fcc Ce), α-rhombohedral B (space group R-3m) and N₂ molecules."]}}]}, "without_a_value": [{"methods": ["r²SCAN0 in our DFT code", "AM05 in VASP", "BEEF-vdW in VASP", "vdW-DF2 in VASP", "rev-vdW-DF2 in VASP", "optB86b-vdW in VASP", "optB88-vdW in VASP", "vdW-DF-cx in VASP", "vdW-DF3-opt2 in VASP", "rVV10 in VASP", "LAK in VASP", "r²SCAN in VASP", "PBE in VASP", "SCAN in VASP", "revTPSS in VASP", "MS2 in VASP", "r²SCAN-L in VASP"], "why": "It gave no result. It was stopped before it finished."}, {"methods": ["r²SCAN in ABINIT"], "why": "Our set-up doesn't run it."}, {"methods": ["OFR2 in VASP"], "why": "Our set-up doesn't run it."}]}